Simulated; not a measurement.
{"formula": "Rh2GaP", "space_group": "P2_1/c", "property": "optical response and colour of a metal", "method": {"name": "r²SCAN", "program": "dft", "known_error": "In our tests on 21 metals, its reflectance near 633 nm missed the measured one by 4 percentage points in the median, but by 19 to 28 in copper, TiN and AuAl₂, and in an earlier test by 38 in VN."}, "notes": ["The spectrum is that of independent particles, without local fields or spin–orbit coupling. The free electrons' damping isn't calculated, but taken as 0.1 eV. The transitions between bands are smeared by 0.1 eV, and their lifetimes, which would smooth peaks and dips, are left out.", "A reflectance is a flat surface's at normal incidence, and the colour is that of its mirror reflection in daylight. They and ε are means over polarisations. The film is free-standing and has that mean ε, and the sunlight is AM1.5G. The sphere is far smaller than the wavelength, and a value for a range is a mean over photon energy.", "The lowest plasmon is taken as the first energy at which ε₁ rises through zero with an ε₂ under 2, or under 5 if that zero is sharp. The strongest peak of energy loss can lie far higher. Over 8 eV ε₁ often grazes zero, so the plasmon can be many eV wide, and another zero could have counted. Its energy hasn't been tested against measurement."], "structure": {"cell": {"a": 6.94, "b": 6.042, "c": 5.517, "beta": 89.89}, "sites": [["Rh", "4e", 0.0929, 0.2118, 0.4908], ["Rh", "4e", 0.3331, 0.7024, 0.0056], ["Ga", "4e", 0.3855, 0.0999, 0.1956], ["P", "4e", 0.13, 0.5592, 0.3047]], "relaxed_in": "r²SCAN", "starting_structure": "a calculated one from the Alexandria database"}, "values": {"unscreened_plasma_energy_of_free_electrons_eV": 3.67, "least_unscreened_plasma_energy_over_polarisations_eV": 2.63, "polarisation_of_plasmon_and_onset": "in the direction in which the crystal conducts best", "lowest_plasmon_eV": 20.34, "interband_onset_eV": null, "reflectance_percent": {"450 nm": 48, "550 nm": 49, "633 nm": 48, "650 nm": 48}, "permittivity_at_633_nm": {"ε1": 8.9, "ε2": 18}, "interband_ε2": {"0.5 eV": 32, "0.75 eV": 32, "1 eV": 17, "1.25 eV": 17, "1.5 eV": 17, "2 eV": 18, "3 eV": 14, "5 eV": 10}, "colour_CIELAB": {"L*": 75, "a*": 0, "b*": 1, "C*": 1}, "sunlight_absorbed_by_an_opaque_piece_percent": 49, "daylight_through_a_10_nm_film_percent": 26, "width_of_hyperbolic_range_eV": 0.0, "absorption_of_a_small_sphere_in_water_um2_per_um3": {"400 to 700 nm": 12, "700 to 1350 nm": 5.2}, "mean_interband_ε2_from_800_to_2500_nm": 22}, "ground_state": {"method": "r²SCAN", "program": "dft", "energy_above_hull_meV_per_atom": 17, "magnetic_order": "none"}, "notes_on_the_results": {"notes": ["The free electrons' plasma energy is 3.67 eV (5.0 at 3° from a, 2.9 along b and 2.6 nearly perpendicular to the ab plane). The plasmon is given for light polarised in the direction in which the crystal conducts best. That polarisation's ε₁ first rises through zero at 1.63 eV, but with an ε₂ of 15 that is too damped to count as a plasmon. The lowest zero that is sharp, or has little loss, is the plasmon at 20.34 eV.", "For light polarised in the direction in which the crystal conducts best, the ε₂ of the transitions between bands is already over 1 at 0.3 eV, the lowest energy that is looked at, so no onset is given. A clear window, in which it stays under 1 just above the plasmon, is looked for only where the plasmon lies under 5 eV.", "At 633 nm, by axis, ε is 2.3 + 16i along a, 6.6 + 25i along b and 18 + 12i along c. Depending on the polarisation, the reflectance runs from 43 to 54%, a contrast of 11 points.", "The absorption of a small sphere of it in water has no strong, clear peak between 0.5 and 5 eV, but rises to 41 μm² per μm³ by 5 eV. The sphere's plasmon needs ε₁ near −3.5 and a small ε₂.", "From 0.45 eV to 1.63 eV, ε₁ is negative for one polarisation and positive for another, and that is the widest of several such stretches. But to count as hyperbolic it has to be larger in size than ε₂ in both, and no such range is 0.05 eV wide. Within that stretch it comes nearest at 1.00 eV, where ε is −22 + 22i perpendicular to the bc plane and 8.0 + 8.0i along c."]}, "run_times": {"this_property": ["r²SCAN single point with independent-particle optics (16 atoms, 256 k-points, 217 bands, k·p interpolation between the k-points): 95 s on 16 vCPUs (AMD EPYC)."]}}